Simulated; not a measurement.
{"formula": "Cs3Sb2(NO3)3F6", "space_group": "C2/c", "property": "surface energy and band edges", "of": {"face": "(2 0 1)", "terminations": ["CsF (out of CsOF), with O at 0.36 Å and O at 0.92 Å beneath it as cut", "CsOF, with NO at 0.28 Å, O at 0.37 Å, O (out of CsOF) at 0.57 Å and O at 0.92 Å beneath it as cut"]}, "method": {"name": "r²SCAN on a slab", "program": "dft"}, "notes": ["The cut isn't flat, but goes round some atoms.", "The slab's two sides differ, so its energy and stress are their means, and any pair of numbers is in the order of the terminations.", "The slab is bare and stoichiometric. A learned potential (PET-OMat) chose its cut.", "The values leave out spin–orbit coupling.", "The remaining notes are on the crystal's structure and ground state.", "The gap in r²SCAN is typically 20 to 30% too narrow, by our tests."], "caution": "Some of these results are doubtful; see the notes after them.", "values": {"mean_surface_energy_J_per_m2": null, "ionisation_energy_eV": null, "electron_affinity_eV": null}, "structure": {"cell": {"a": 22.103, "b": 7.617, "c": 9.897, "beta": 90.56}, "sites": [["Cs", "4a", 0, 0, 0], ["Cs", "8f", 0.1868, 0.1312, 0.3442], ["Sb", "8f", 0.1145, 0.3529, 0.7201], ["N", "4e", 0, 0.3868, 0.25], ["N", "8f", 0.1872, 0.3676, 0.9941], ["O", "4e", 0, 0.5556, 0.25], ["O", "8f", 0.0439, 0.3082, 0.2016], ["O", "8f", 0.1525, 0.2444, 0.9575], ["O", "8f", 0.1928, 0.4031, 0.1173], ["O", "8f", 0.2149, 0.4545, 0.9079], ["F", "8f", 0.073, 0.1281, 0.7496], ["F", "8f", 0.0892, 0.3351, 0.5296], ["F", "8f", 0.1833, 0.2078, 0.6625]], "relaxed_in": "r²SCAN", "starting_structure": "a measured one from the Crystallography Open Database", "slab": {"atoms": 138, "thickness_A": 22.0, "surface_cell": {"a": 7.62, "b": 15.39, "gamma": 75.7}}}, "ground_state": {"method": "r²SCAN", "program": "dft", "energy_above_hull_meV_per_atom": 87, "magnetic_order": "none"}, "notes_on_the_results": {"notes": ["As cut, the slab has an electric field inside, from a polar cut or from charge that passes between its sides, and it wasn't relaxed. Another termination of this face needn't have one. Such a field tilts a slab's levels, and makes its energy depend on its thickness. So its figures are unreliable, and none is given as a value.", "The cut breaks 8.8 Cs–O (3.06 to 3.88 Å) and 7.0 Cs–F (3.09 to 3.33 Å) bonds per nm², besides 2.6 Cs–O (3.90 to 3.99 Å) and 2.6 Sb–O (2.62 to 2.64 Å) contacts, for the two new faces together."], "on_the_method": {"known_error": "None applies, since it gives no value."}}, "run_times": {"this_property": ["The learned potential PET-OMat, first guess at the structure, which DFT may not use (46 atoms): 14 s on 4 vCPUs (AMD EPYC).", "The learned potential PET-OMat, screening and relaxations of candidate slabs, 7 runs: from 16 s (at most 128 atoms) to 16 min (at most 200 atoms, 8 faces) on 16 vCPUs, summing to 46 min.", "r²SCAN relaxation in a fixed cell, 2 runs (6 k-points, cell with vacuum): 63 s (46 atoms, 8 steps) and 2.2 min (92 atoms, 6 steps) on 16 vCPUs (Intel Xeon).", "r²SCAN single point, 19 runs: from 11 s (46 atoms, 24 k-points) to 25 min (138 atoms, 40 k-points, cell with vacuum) on 16 vCPUs, summing to 94 min.", "r²SCAN single point (46 atoms, 4 k-points, cell with vacuum): 26 s on 4 vCPUs (AMD EPYC).", "r²SCAN single point with band energies, 2 runs: 13 s (46 atoms, 15 k-points, bands at 1 k-point) and 70 s (92 atoms, 9 k-points, bands at 14 k-points, cell with vacuum) on 16 vCPUs (Intel Xeon).", "r²SCAN single point with band energies (46 atoms, 6 k-points, bands at 1 k-point): 13 s on 4 vCPUs (AMD EPYC).", "HSE06 single point with band energies (46 atoms, 6 k-points, bands at 2 k-points): 27 s on 32 vCPUs (AMD EPYC).", "HSE06 single point (46 atoms, 4 k-points, cell with vacuum): 1.8 min on 16 vCPUs (Intel Xeon).", "Together these used 39 vCPU-hours.", "These runs were for 6 cuts of its faces together."]}}